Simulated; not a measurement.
{"material": "I4/mcm CuAl₂(110) on P-6m2 MoP(10-11)", "family": "joints between two conductors", "design": {"substrate": "MoP", "film": "CuAl2", "fit": 1}, "method": "One abrupt interface between two stoichiometric slabs in vacuum, at 0 K, with the film strained to the substrate. Indices are on the axes of each space group's standard setting. Each crystal was relaxed beforehand in r²SCAN+rVV10 in VASP. The learned potential PET-MAD ranked its faces and endings, and with D3 chose the arrangement, and but for magnetic metals and some other magnets set the film's thinning and inner displacements and each slab's far face, which DFT holds as they are. r²SCAN+rVV10 in our DFT code (PAW, 480 eV, dipole correction) relaxed up to 6 Å on each side of the interface, and the same atoms of each slab alone, for up to three pairs of endings. The values are those of the pair with the highest work of separation less the cost of its two cuts, which is the potential's less what the bare slabs gain in DFT.", "check_against_measurements": {"summary": "The works were compared with published values for 30 pairs. The 6 pairs of solid elements, whose values rest on estimated surface energies, were 0.27 J/m² off (root mean square), but the 24 of a metal on a carbide, nitride or boride, mostly measured as liquid drops and then raised by 28% (the median by which the solid metals' calculated surface energies exceed their liquids' measured surface tensions), were 1.3 J/m² too high on average, and their differences hardly beat predicting none (1.15 against 1.26 J/m²). The work functions of 41 faces, nearly all of elements, were 0.31 eV off, and 0.11 eV too low on average. Works between other compounds, and the distance, are unchecked. About a fifth of the library was added after this comparison: most of its magnets, ordered alloys and semimetals, every crystal of over 24 atoms, and those with Pr, Nd or a noble gas.", "properties": {"work of separation": {"bar": "missed, with an error in a change of 1.18 J/m², against a bar of 0.45 and 1.44 for predicting no change", "least_change_taken_as_resolved": "1.45 J/m²"}, "contact potential": {"bar": "missed, with an error in a change of 0.41 eV, against a bar of 0.30 and 0.82 for predicting no change", "least_change_taken_as_resolved": "0.45 eV"}}}, "warnings": ["Nothing tests whether the two crystals would react, or whether this interface could be grown. Other faces, endings or oxygen contents can give very different values."], "caution": "Some of these results are doubtful; see the notes after them.", "substrate": {"formula": "MoP", "space_group": "P-6m2", "lattice_lengths_A": [3.229, 3.229, 3.18], "face": "(10-11)", "cells_in_the_ending": 1, "outer_planes_before_relaxing": "Mo, P at 0.4 Å, Mo at 2.1 Å, P at 2.5 Å", "bare_work_function_eV": 4.38}, "film": {"formula": "CuAl2", "space_group": "I4/mcm", "lattice_lengths_A": [5.99, 5.99, 4.791], "face": "(110)", "cells_in_the_ending": 1, "outer_planes_before_relaxing": "Al₂, Al at 1.3 Å, Cu₂ at 2.1 Å, Al at 2.9 Å", "note": "The lattice lengths are the unstrained crystal's, and the bare levels the strained film's.", "bare_work_function_eV": 4.52}, "fit": "4 cells of CuAl₂(110) on 6 of MoP(10-11), with [1-10] along [10-1-2], in 82.0 Å² and 144 atoms; the film is strained by +1.1% and +0.0% in the plane and −0.3% along its normal", "values": {"work_of_separation_J_per_m2": 3.36, "shortest_distance_across_A": 2.32, "contact_potential_eV": 0.15}, "standard_errors": {}, "definitions": {"work_of_separation_J_per_m2": "The energy to part the interface into two relaxed slabs, with the film still strained.", "shortest_distance_across_A": "The shortest distance between an atom of the substrate and one of the film.", "contact_potential_eV": "The film's work function less the substrate's, on the bare faces that join."}, "search": ["the learned potential PET-MAD, with D3's dispersion, relaxed 32 placings of 2 pairs of endings, and has a work of separation of 3.48 J/m² for this one", "MoP ends, before relaxing and in one cell of its face, in Mo, P at 0.4 Å, Mo at 2.1 Å, P at 2.5 Å", "CuAl₂ ends, before relaxing and in one cell of its face, in Al₂, Al at 1.3 Å, Cu₂ at 2.1 Å, Al at 2.9 Å"], "other_endings": ["in the same DFT with CuAl₂ ending in Al, Cu₂ at 0.8 Å, Al at 1.5 Å, Al₂ at 2.9 Å, which ranks 0.55 J/m² behind: contact potential +0.10 eV and work of separation 2.80 J/m² (its joined cell's furthest atom, of Al, moved 0.27 Å)"], "bonding": "shortest distance across 2.32 Å (Al–P, the film's atom first); contacts within 1.17 times their covalent radii and 0.7 Å of both atoms' shortest: Al–P 11.0 per nm² at 2.32–2.62 Å, Al–Mo 26.8 per nm² at 2.51–3.08 Å", "structure": {"cell_A": [[0.0, 8.469, 0.0], [-9.688, 0.0, 0.0], [0.0, 0.0, 38.4]], "symbols": "P Mo P Mo P Mo P Mo P Mo P Mo P Mo P Mo P Mo P Mo P Mo P Mo P Mo P Mo P Mo P Mo P Mo P Mo P Mo P Mo P Mo P Mo P Mo P Mo P Mo P Mo P Mo P Mo P Mo P Mo P Mo P Mo P Mo P Mo P Mo P Mo Al Cu Cu Al Al Al Al Cu Cu Al Al Al Al Cu Cu Al Al Al Al Cu Cu Al Al Al Al Cu Cu Al Al Al Al Cu Cu Al Al Al Al Cu Cu Al Al Al Al Cu Cu Al Al Al Al Cu Cu Al Al Al Al Cu Cu Al Al Al Al Cu Cu Al Al Al Al Cu Cu Al Al Al", "substrate_atoms": 72, "positions_from_the_learned_potential_A": [[-4.85, 5.41, 7.41], [-4.85, 7.85, 7.92], [-6.46, 7.21, 9.55], [-4.85, 5.37, 9.92], [-6.46, 4.77, 11.65], [-6.46, 7.19, 12.0], [-4.84, 6.6, 13.75], [-6.46, 4.79, 14.07], [-6.46, 8.42, 15.8], [-4.83, 6.6, 16.17], [-6.45, 5.94, 17.93], [-8.02, 4.15, 18.15], [-3.23, 1.17, 7.41], [-3.23, 3.62, 7.92], [-4.85, 2.97, 9.55], [-3.23, 1.14, 9.92], [-4.85, 0.54, 11.65], [-4.84, 2.96, 12.0], [-3.22, 2.36, 13.74], [-4.84, 0.55, 14.09], [-4.85, 4.18, 15.78], [-3.24, 2.36, 16.18], [-4.79, 1.7, 18.02], [-6.45, 8.37, 18.19], [-1.62, 5.41, 7.41], [-1.62, 7.85, 7.92], [-3.23, 7.21, 9.55], [-1.62, 5.37, 9.92], [-3.23, 4.77, 11.65], [-3.23, 7.19, 12.0], [-1.62, 6.59, 13.76], [-3.22, 4.78, 14.1], [-3.23, 8.41, 15.84], [-1.61, 6.6, 16.21], [-3.2, 5.89, 18.01], [-4.88, 4.15, 18.15], [-0.0, 1.17, 7.41], [-0.0, 3.62, 7.92], [-1.62, 2.97, 9.55], [-0.0, 1.14, 9.92], [-1.62, 0.54, 11.65], [-1.62, 2.96, 12.0], [-0.0, 2.36, 13.75], [-1.61, 0.54, 14.1], [-1.61, 4.18, 15.88], [-9.67, 2.36, 16.18], [-1.61, 1.7, 17.85], [-3.2, 8.35, 18.27], [-8.08, 5.41, 7.41], [-8.08, 7.85, 7.92], [-0.0, 7.21, 9.55], [-8.07, 5.37, 9.92], [-0.0, 4.77, 11.65], [-0.0, 7.19, 12.0], [-8.08, 6.6, 13.75], [-0.01, 4.78, 14.1], [-9.68, 8.41, 15.84], [-8.08, 6.6, 16.17], [-0.02, 5.89, 18.01], [-1.61, 4.09, 18.4], [-6.46, 1.17, 7.41], [-6.46, 3.62, 7.92], [-8.08, 2.97, 9.55], [-6.46, 1.14, 9.92], [-8.08, 0.54, 11.65], [-8.07, 2.96, 12.0], [-6.46, 2.36, 13.75], [-8.08, 0.55, 14.09], [-8.07, 4.18, 15.78], [-6.45, 2.36, 16.17], [-8.11, 1.69, 18.02], [-0.02, 8.35, 18.27], [-4.04, 4.42, 30.99], [-2.83, 6.53, 30.57], [-5.25, 6.53, 30.57], [-1.62, 4.42, 29.88], [-4.04, 5.79, 28.47], [-4.04, 3.04, 28.47], [-1.61, 4.41, 27.14], [-5.25, 6.53, 26.4], [-2.83, 6.53, 26.4], [-4.04, 4.41, 25.64], [-1.62, 5.78, 24.27], [-1.62, 3.07, 24.3], [-3.99, 4.45, 22.96], [-2.84, 6.54, 22.12], [-5.25, 6.66, 22.14], [-1.6, 4.45, 21.36], [-4.82, 6.55, 19.72], [-3.79, 3.44, 20.28], [-6.46, 0.18, 30.99], [-5.25, 2.3, 30.57], [-7.67, 2.3, 30.57], [-4.04, 0.18, 29.88], [-6.46, 1.56, 28.47], [-6.46, 7.27, 28.47], [-4.04, 0.18, 27.14], [-7.67, 2.3, 26.4], [-5.25, 2.29, 26.4], [-6.46, 0.18, 25.64], [-4.04, 1.56, 24.28], [-4.02, 7.3, 24.28], [-6.46, 0.24, 23.2], [-5.25, 2.23, 22.02], [-7.67, 2.22, 22.02], [-3.79, 0.21, 21.11], [-6.45, 2.57, 19.69], [-6.47, 0.1, 20.73], [-8.88, 4.42, 30.99], [-7.67, 6.53, 30.57], [-0.4, 6.53, 30.57], [-6.46, 4.42, 29.88], [-8.88, 5.79, 28.47], [-8.88, 3.04, 28.47], [-6.46, 4.41, 27.14], [-0.4, 6.53, 26.4], [-7.67, 6.53, 26.4], [-8.88, 4.41, 25.64], [-6.46, 5.8, 24.26], [-6.46, 3.06, 24.23], [-8.93, 4.45, 22.96], [-7.68, 6.66, 22.13], [-0.41, 6.54, 22.14], [-6.46, 4.51, 21.69], [-8.09, 6.56, 19.71], [-9.12, 3.39, 20.26], [-1.62, 0.18, 30.99], [-0.4, 2.3, 30.57], [-2.83, 2.3, 30.57], [-8.88, 0.18, 29.88], [-1.62, 1.56, 28.47], [-1.62, 7.27, 28.47], [-8.88, 0.18, 27.14], [-2.83, 2.3, 26.4], [-0.4, 2.29, 26.4], [-1.61, 0.18, 25.64], [-8.87, 1.55, 24.28], [-8.9, 7.3, 24.28], [-1.63, 0.15, 22.96], [-0.41, 2.29, 22.21], [-2.83, 2.28, 22.21], [-9.14, 0.2, 21.12], [-1.62, 1.5, 20.14], [-1.61, 6.82, 19.86]], "relaxed_positions_A": [[-4.85, 5.41, 7.41], [-4.85, 7.85, 7.92], [-6.46, 7.21, 9.55], [-4.85, 5.37, 9.92], [-6.46, 4.77, 11.65], [-6.46, 7.19, 12.0], [-4.84, 6.62, 13.76], [-6.46, 4.81, 14.08], [-6.46, 8.48, 15.8], [-4.83, 6.67, 16.21], [-6.46, 6.02, 17.94], [-8.02, 4.22, 18.2], [-3.23, 1.17, 7.41], [-3.23, 3.62, 7.92], [-4.85, 2.97, 9.55], [-3.23, 1.14, 9.92], [-4.85, 0.54, 11.65], [-4.84, 2.96, 12.0], [-3.23, 2.39, 13.76], [-4.84, 0.58, 14.09], [-4.84, 4.25, 15.8], [-3.24, 2.43, 16.22], [-4.81, 1.76, 17.99], [-6.46, 8.43, 18.21], [-1.62, 5.41, 7.41], [-1.62, 7.85, 7.92], [-3.23, 7.21, 9.55], [-1.62, 5.37, 9.92], [-3.23, 4.77, 11.65], [-3.23, 7.19, 12.0], [-1.62, 6.62, 13.77], [-3.22, 4.81, 14.1], [-3.23, 8.49, 15.84], [-1.62, 6.66, 16.24], [-3.21, 5.97, 18.0], [-4.9, 4.22, 18.2], [-0.0, 1.17, 7.41], [-0.0, 3.62, 7.92], [-1.62, 2.97, 9.55], [-0.0, 1.14, 9.92], [-1.62, 0.54, 11.65], [-1.62, 2.96, 12.0], [-0.0, 2.39, 13.76], [-1.62, 0.57, 14.1], [-1.62, 4.26, 15.87], [-9.68, 2.43, 16.22], [-1.62, 1.78, 17.9], [-3.21, 8.39, 18.29], [-8.08, 5.41, 7.41], [-8.08, 7.85, 7.92], [-0.0, 7.21, 9.55], [-8.07, 5.37, 9.92], [-0.0, 4.77, 11.65], [-0.0, 7.19, 12.0], [-8.08, 6.62, 13.76], [-0.01, 4.81, 14.1], [-9.69, 8.49, 15.84], [-8.09, 6.67, 16.21], [-0.02, 5.97, 18.0], [-1.62, 4.18, 18.36], [-6.46, 1.17, 7.41], [-6.46, 3.62, 7.92], [-8.08, 2.97, 9.55], [-6.46, 1.14, 9.92], [-8.08, 0.54, 11.65], [-8.07, 2.96, 12.0], [-6.46, 2.38, 13.76], [-8.08, 0.58, 14.09], [-8.07, 4.25, 15.8], [-6.46, 2.42, 16.21], [-8.11, 1.76, 17.99], [-0.02, 8.39, 18.29], [-4.05, 4.45, 31.05], [-2.83, 6.57, 30.63], [-5.25, 6.57, 30.63], [-1.62, 4.45, 29.94], [-4.04, 5.83, 28.53], [-4.04, 3.08, 28.53], [-1.62, 4.45, 27.2], [-5.25, 6.57, 26.46], [-2.83, 6.57, 26.46], [-4.04, 4.45, 25.7], [-1.62, 5.8, 24.31], [-1.62, 3.12, 24.35], [-4.04, 4.49, 23.0], [-2.84, 6.58, 22.16], [-5.25, 6.69, 22.17], [-1.62, 4.5, 21.41], [-4.82, 6.63, 19.74], [-3.75, 3.41, 20.27], [-6.47, 0.22, 31.05], [-5.25, 2.33, 30.63], [-7.68, 2.34, 30.63], [-4.04, 0.22, 29.94], [-6.47, 1.59, 28.53], [-6.47, 7.31, 28.53], [-4.04, 0.22, 27.2], [-7.68, 2.33, 26.46], [-5.25, 2.33, 26.46], [-6.46, 0.22, 25.7], [-4.04, 1.58, 24.32], [-4.01, 7.34, 24.33], [-6.46, 0.29, 23.25], [-5.26, 2.28, 22.05], [-7.67, 2.28, 22.05], [-3.79, 0.24, 21.19], [-6.46, 2.55, 19.68], [-6.46, 0.13, 20.78], [-8.89, 4.45, 31.05], [-7.68, 6.57, 30.63], [-0.41, 6.57, 30.63], [-6.47, 4.45, 29.94], [-8.89, 5.83, 28.53], [-8.89, 3.08, 28.53], [-6.46, 4.45, 27.2], [-0.41, 6.57, 26.46], [-7.68, 6.57, 26.46], [-8.89, 4.45, 25.7], [-6.46, 5.81, 24.32], [-6.46, 3.11, 24.29], [-8.89, 4.49, 22.99], [-7.67, 6.69, 22.17], [-0.4, 6.58, 22.16], [-6.46, 4.57, 21.52], [-8.1, 6.63, 19.73], [-9.18, 3.4, 20.27], [-1.62, 0.22, 31.05], [-0.41, 2.33, 30.63], [-2.83, 2.34, 30.63], [-8.89, 0.22, 29.94], [-1.62, 1.59, 28.53], [-1.62, 7.31, 28.53], [-8.89, 0.22, 27.2], [-2.83, 2.33, 26.46], [-0.41, 2.33, 26.46], [-1.62, 0.22, 25.7], [-8.89, 1.58, 24.32], [-8.91, 7.34, 24.33], [-1.62, 0.19, 23.01], [-0.41, 2.33, 22.26], [-2.83, 2.33, 22.26], [-9.13, 0.24, 21.19], [-1.62, 1.47, 20.2], [-1.62, 6.85, 19.89]], "largest_force_eV_per_A": 0.042}, "notes_on_the_results": {"warnings": ["The joined cell has rearranged, moving an atom of Al in CuAl₂ by 1.4 Å, and another search could end elsewhere."]}, "run_times": ["structure search with the learned potential PET-MAD and D3 (144 atoms): 217 s on 16 vCPUs (AMD EPYC).", "r²SCAN+rVV10 relaxation of a slab in our DFT code, 5 runs (72 to 144 atoms): 35 to 210 s each on 16 vCPUs (AMD EPYC).", "r²SCAN+rVV10 single point of a slab in our DFT code, 5 runs (72 to 144 atoms): 31 to 258 s each on 16 vCPUs (AMD EPYC, Intel Xeon)."]}